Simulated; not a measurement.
{"property": "core-level binding energies and their shifts (XPS)", "surface": "bare Pt(111)", "species": "EtOH (ethanol), adsorbed whole. Its O is bonded to 1 Pt of the surface.", "structure_from": "r²SCAN+rVV10 in our DFT code relaxed it, after a search with a learned potential. It's the lowest structure found in which the adsorbate stays whole, and its reactions, which may lead lower, weren't searched for. In that functional it lies at -0.83 eV from the clean slab and the free adsorbate.", "series": ["Core levels after adsorption of water and the alcohols, ROH, on bare Pt(111), changing the group R", "Core levels after adsorption of ethyl compounds, EtX, on bare Pt(111), changing the head group X", "Core levels after adsorption of EtOH on the close-packed faces of bare metals, changing the metal"], "slab": "The slab was cut from the bulk crystal, with 4 atomic layers. The lowest 2 are held at the bulk's places. Here its cell has 64 Pt, 2 C, O and 6 H in all, on 1.07 nm², which makes 0.94 of the added species per nm².", "definition": "A binding energy is the energy that takes one electron out of that atom's core shell, with the other electrons relaxed and the nuclei held, as in the main line of an X-ray photoelectron spectrum (XPS). It counts from the Fermi level. For a shift from a gas, the clean face's work function is added. A shift is this line less the other, so that a positive one is a higher binding energy. Its initial-state part is the change in the depth of the shell's Kohn–Sham level without a hole, and its final-state part is the rest, which is negative where the hole is better screened. Satellites, multiplets and vibrations are left out.", "method": "Plane-wave PAW DFT in VASP 6.6.1, in r²SCAN, RPBE and PBEsol, all on that one structure, with a cutoff of 450 eV, real-space projectors, Gaussian smearing of 0.15 eV, a Γ-centred 3×3 mesh, and the Coulomb kernel cut off across the vacuum. The PAW files are Pt, C, O and H. Each energy is the difference of two self-consistent total energies, with and without the hole (ΔSCF). The hole is spherical and has no spin, and the rest of the core is frozen. The runs have no spin. The electron goes to the Fermi level. Our own classical correction, for a charge and its mirror image with the calculated dipole, takes out the repulsion of the hole's periodic images. Charges are Bader's, from critic2, and count the hole's own. They're only a rough guide to a shift, since a hole makes its atom's basin swell, and the border between two atoms of one element moves easily. So a species' gain of Bader electrons overstates what the hole draws from the slab, most of all where its atom is bonded to the surface. A bond here is a distance within about 0.4 Å of the sum of two covalent radii.", "scale": "The calculation gives only differences, so each functional is made to match one measured line of each element, which no shift depends on: O 1s at 539.9 eV in H2O gas (as given by Ozaki et al., 2016); C 1s at 290.84 eV in CH4 gas (as given by Wang and Chong, 2025); Pt 4f7/2 at 71.07 eV from the Fermi level in platinum (as given by NIST Technical Note 1289).", "known_errors": "Our lab check was on faces of metals, clean and with atoms or small molecules. r²SCAN missed 19 measured shifts of the substrate's own top atoms by 0.07 eV on average, or 20% of their mean size (RPBE by 0.06 eV and PBEsol by 0.06 eV), and by 0.1 at most, and had the right sign in 15 of the 15 of 0.2 eV or more. It missed 34 binding energies by 0.20 eV on average, or 0.05% (RPBE by 0.26 eV and PBEsol by 0.27 eV), and by 0.7 at most. In a change of those from one species or surface to another it missed by 0.29 eV, or 23% of the changes' mean size. That met our own marks. On the molecules by which we chose the PAW files, r²SCAN's shifts differed on average from those of all-electron PySCF, whose whole core relaxes, by 0.03 eV for O (2%; 8 molecules; 0.05 eV in the final-state part alone), 0.05 eV for C (1%; 10 molecules; 0.03 eV in the final-state part alone) and 0.03 eV for Pt (2%; 3 molecules; 0.05 eV in the final-state part alone). In tests on Al, Cu or Ru, a line moved by 0.02 eV on average and 0.07 at most with the holes twice as far apart, at the same coverage (6 holes, in PBEsol); by 0.01 eV on average and 0.02 at most with a finer k-mesh (6 holes, in PBEsol); by 0.04 eV on average and 0.14 at most with a cutoff of 600 eV and exact projectors (6 holes, in r²SCAN). At the top of a tall species the holes' distance moved one by 0.11 eV. No thicker slab of a metal was tested. No shift of a surface species from a free molecule was checked against measurements, and such a one also has the error of the face's vacuum level. The lines are for this coverage, and include the field of the species in the other cells. In three PBEsol tests outside metals, a quarter of the coverage moved a line by 0.14 to 0.37 eV, or 14 to 27% of the species' change to the vacuum level. A line also depends on its structure: bonds 0.02 Å shorter moved one molecule's Hf 4f by 0.22 eV.", "substrate": {"about": "Its own lines are of a hole in a supercell of 64 atoms of the bulk crystal, at the slab's calculated lattice. The scales' crystals have lattices of their own, so even a pure metal's line can differ a little from the one that sets its scale.", "binding_energy_eV": {"Pt 4f7/2": {"r²SCAN": 71.06, "RPBE": 71.06, "PBEsol": 71.06}}, "clean_face's_work_function_eV": {"r²SCAN": 5.79, "RPBE": 5.53, "PBEsol": 5.84}, "work_function_with_the_species_in_r²SCAN_eV": 4.91}, "lines": [{"line": "O 1s", "atom": "O1", "which_is": "O in EtOH, bonded to H and C, and to Pt of the surface", "atoms_like_it_with_itself": 1, "bond_lengths_ang": {"H": [0.97], "C": [1.46], "surface Pt": [2.28]}, "height_over_the_clean_face's_outermost_heavy_atom_ang": 2.3, "binding_energy_eV": {"r²SCAN": 532.23, "RPBE": 532.26, "PBEsol": 532.25}, "shifts": [{"from": "free EtOH's O bonded to H and C", "eV": {"r²SCAN": -0.75, "RPBE": -0.94, "PBEsol": -0.75}, "initial-state_part_in_r²SCAN_eV": 2.68, "final-state_part_in_r²SCAN_eV": -3.43}], "in_r²SCAN": {"bader_charge_without_and_with_the_hole_e": [-1.14, -0.79], "species'_gain_of_bader_electrons_with_the_hole": 0.38, "correction_for_the_hole's_images_already_included_eV": -0.04}}, {"line": "C 1s", "atom": "C2", "which_is": "C in EtOH, bonded to 2 H, O and C", "atoms_like_it_with_itself": 1, "bond_lengths_ang": {"H": [1.09, 1.1], "O": [1.46], "C": [1.5]}, "height_over_the_clean_face's_outermost_heavy_atom_ang": 3.1, "binding_energy_eV": {"r²SCAN": 285.73, "RPBE": 285.73, "PBEsol": 285.64}, "shifts": [{"from": "free EtOH's C bonded to 2 H, O and C", "eV": {"r²SCAN": -0.82, "RPBE": -0.99, "PBEsol": -0.88}, "initial-state_part_in_r²SCAN_eV": 1.57, "final-state_part_in_r²SCAN_eV": -2.39}], "in_r²SCAN": {"bader_charge_without_and_with_the_hole_e": [0.37, -0.61], "species'_gain_of_bader_electrons_with_the_hole": 0.35, "correction_for_the_hole's_images_already_included_eV": -0.11}}, {"line": "C 1s", "atom": "C3", "which_is": "C in EtOH, bonded to 3 H and C", "atoms_like_it_with_itself": 1, "bond_lengths_ang": {"H": [1.09, 1.09, 1.1], "C": [1.5]}, "height_over_the_clean_face's_outermost_heavy_atom_ang": 3.3, "binding_energy_eV": {"r²SCAN": 284.06, "RPBE": 284.15, "PBEsol": 283.99}, "shifts": [{"from": "free EtOH's C bonded to 3 H and C", "eV": {"r²SCAN": -0.89, "RPBE": -1.03, "PBEsol": -0.94}, "initial-state_part_in_r²SCAN_eV": 1.3, "final-state_part_in_r²SCAN_eV": -2.19}], "in_r²SCAN": {"bader_charge_without_and_with_the_hole_e": [0.01, -1.12], "species'_gain_of_bader_electrons_with_the_hole": 0.29, "correction_for_the_hole's_images_already_included_eV": -0.16}}, {"line": "Pt 4f7/2", "atom": "Pt4", "which_is": "surface Pt bonded to 9 Pt, and to O of the species", "atoms_like_it_with_itself": 1, "bond_lengths_ang": {"Pt": "2.79 to 2.83", "species O": [2.28]}, "height_over_the_clean_face's_outermost_heavy_atom_ang": 0.0, "binding_energy_eV": {"r²SCAN": 70.95, "RPBE": 70.92, "PBEsol": 70.94}, "shifts": [{"from": "the substrate's own line", "eV": {"r²SCAN": -0.11, "RPBE": -0.14, "PBEsol": -0.13}, "initial-state_part_in_r²SCAN_eV": -0.07, "final-state_part_in_r²SCAN_eV": -0.04}], "in_r²SCAN": {"bader_charge_without_and_with_the_hole_e": [0.1, 0.13], "correction_for_the_hole's_images_already_included_eV": 0.0}}], "agreement_of_the_functionals": {"shifts_whose_sign_they_agree_on": 4, "shifts_whose_sign_they_disagree_on": 0, "their_mean_span": "0.14 eV, or 21% of the shifts' mean size"}, "clean_face's_top_atoms'_binding_energies_in_r²SCAN_eV": ["Pt bonded to 9 Pt, 0.0 Å deep: 70.72", "Pt bonded to 12 Pt, 2.3 Å deep: 71.01"], "structure": {"about": "In Å, with z along the outward normal. The atoms with lines are numbered, and the rest of the species and the slab's nearest atoms follow.", "cell_ang": [[11.102, 0.0, 0.0], [-5.551, 9.615, 0.0], [0.0, 0.0, 21.0]], "atoms": ["O1 0.00 0.00 0.00", "C2 -0.92 0.81 0.78", "C3 -2.17 0.03 1.02", "Pt4 -0.22 -0.09 -2.27", "H -1.96 -0.91 1.53", "H -2.67 -0.21 0.07", "H -2.87 0.61 1.62", "H -1.12 1.75 0.24", "H -0.41 1.05 1.72", "H 0.87 0.42 0.01", "Pt -3.01 -0.08 -2.32", "Pt -1.60 2.35 -2.33", "Pt -0.20 -1.66 -4.58", "Pt 1.19 -2.50 -2.32", "Pt -1.61 -2.51 -2.32", "Pt -1.58 0.72 -4.58", "Pt 2.59 -0.08 -2.32", "Pt 1.19 2.34 -2.32", "Pt 1.19 0.73 -4.58"]}, "run_times": ["the ground state of a slab in VASP, in PBEsol and then RPBE and then r²SCAN (73 atoms): 1,761 s on 16 vCPUs (AMD EPYC).", "a core hole of a slab in VASP, in PBEsol and then RPBE and then r²SCAN, 4 runs (73 atoms): 1,529 to 3,473 s each on 16 vCPUs (AMD EPYC, Intel Xeon)."]}